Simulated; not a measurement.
{"material": "HfO2 with Sr on 6.25% of the cation sites and compensating vacancies on 3.12% of the O sites, with the dopants filling adjacent cation planes in turn, normal to the polar phase's b axis, stress-free", "series": ["HfO2 with 2 Sr on cation sites and 2 anion vacancies, in a cell of 32 formula units, stress-free: the dopants' arrangement changes"], "method": "Plane-wave PAW DFT in our DFT code, with static nuclei, in a neutral periodic cell of 32 formula units, Hf30Sr2O62. Structures were searched with the learned potential PET-MAD, which also proposed the steps, and relaxed on r²SCAN+rVV10's forces at the k-point (¼, ¼, ¼). Values in r²SCAN, PBEsol and LDA are each relaxed again in that functional, on its own lattice, and HSE06's are single points on the r²SCAN+rVV10 structures. Energies, gaps and charges are taken on four k-points that include Γ, after a search for lower electronic states, which also tries spin in the main method, and in the others if the gap is narrow. A gap is between the last filled and the first empty level there, a defect's included. The smooth cutoff is centred at 570 eV, or 510 eV in HSE06. The cell's edges are free and its angles held. The polar phase's long axis is a, its polar and spacer layers alternate along b, and its polar axis is c. Space groups are those of the pure oxides. The starting state was tested for a plateau by relaxing its atoms further, towards 0.001 eV/Å, and then its cell if they moved, and any fall of over 0.5 meV per formula unit was kept. The reversed states and any minimum on a route weren't tested so. Coordinations are Hoppe's effective ones, with their weighted bond lengths. The dopants' and vacancies' sites aren't searched again in the reversed state, so it can differ in energy. Uniform reversal is a climbing elastic band on which the rows of anions along c are held in step, as is the ions' net shift along a and b. The atoms are otherwise free. A barrier is its top over the starting state. That top wasn't tested for a second unstable direction, so a lower way may lie beside it. The polarisation is half the charge that a reversal moves along c, by Berry phases. Those phases, and the images' and the reversed state's energies, are at (¼, ¼, ¼). The steepest slope is the field along c at which the band's own path would run downhill throughout. Nothing is relaxed in a field, so it only estimates the intrinsic coercive field. Real films switch by nuclei and moving walls, at lower fields. The free path holds no atoms, and its barrier depends on the cell's size. It was searched with PET-MAD, on which its way between the saddles rests. The other methods have only the saddle that is highest in the main one.", "known_errors": ["The checks against measurements give mean differences, for r²SCAN+rVV10 unless another method is named. Our marks were set beforehand. A value's is in brackets, and changes between compositions or stresses have to be within 50% of their size, with 80% going the right way.", "The polarisation by the tetragonal route, against spontaneous ones inferred from Y-doped HfO2 films: 12% off on 3 values (mark 20%). This met our marks.", "That polarisation, against √3 times the remanent one of (111) HfO2 films with Ce, Y or Zr: 2.1 times as large on 5 values (mark 20%); the changes are 46% off; 2 of 2 go the right way. This missed our marks. A remanent value counts only the part of a film that is polar and switches.", "The steepest slope of a uniform reversal's energy against its polarisation, on the route where it's least, against the coercive fields along c of (111) HfO2 films with Ce, Y or Zr: 7.7 times as large on 5 values (mark 50%). This missed our marks. Films switch by nuclei and moving walls.", "Barriers have no measured values. Other dopants weren't checked, nor the effects of vacancies or strain.", "VASP's r²SCAN+rVV10 differs by 4% on 22 barriers (of 74 meV per formula unit on average).", "In undoped crystals, on 24 barriers (of 106 meV per formula unit on average), the differences from the RPA are 5% for r²SCAN+rVV10, 7% for r²SCAN, 5% for PBEsol, 9% for LDA and 12% for HSE06.", "The free path is searched twice, the second time harder, and the lower sound one is kept. ", "Our DFT code warns that the Berry phases' mesh is coarse, but 2×2×4 k-points changed 15 polarisations by 0.3% at most.", "Another quasi-random arrangement of the dopants changed 48 uniform barriers by 11% on average, and 37 meV per formula unit at most."], "starting_state": {"r²SCAN+rVV10": {"a_b_c_A": [5.257, 5.026, 5.093], "volume_per_cation_site_A3": 33.64, "by_element": {"Sr": {"coordination": 6.9, "bond_A": 2.476, "bader_charge_e": 1.59}, "Hf": {"coordination": 6.5, "bond_A": 2.122, "bader_charge_e": 2.72}, "O": {"coordination": 3.3, "bond_A": 2.124, "bader_charge_e": -1.37}}, "mean_anion_shifts_from_fluorite_A": {"tetragonal_along_a": 0.353, "polar_along_c": 0.273, "antipolar_along_c": 0.281}}, "gap_eV": {"r²SCAN+rVV10": 3.89, "HSE06": 4.99}}, "uniform_reversal": {"by the tetragonal structure": {"motion": "The threefold oxygens go back through their fluorite sites, and the same layers end polar.", "barrier_meV_per_formula_unit": {"r²SCAN+rVV10": 100.2, "r²SCAN": 99.0, "PBEsol": 91.8, "LDA": 89.4, "HSE06": 92.3}, "polarisation_uC_per_cm2": {"r²SCAN+rVV10": 43.6, "r²SCAN": 42.3, "PBEsol": 44.4, "LDA": 43.9}, "steepest_slope_as_a_field_there_and_back_MV_per_cm": {"r²SCAN+rVV10": [18.4, 10.9], "r²SCAN": [18.4, 11.3], "PBEsol": [17.1, 10.8], "LDA": [17.2, 12.0]}, "reversed_state's_energy_meV_per_formula_unit": {"r²SCAN+rVV10": 47.3, "r²SCAN": 45.4, "PBEsol": 39.8, "LDA": 39.9}, "r²SCAN+rVV10": {"tetragonal_minimum": "none, so the band may pass by other structures", "anions'_mean_travel_against_the_cations_A": 0.484, "effective_charge_of_an_anion_over_that_travel_e": -1.95, "images": {"charge_switched_uC_per_cm2": [0.0, 5.4, 11.3, 18.3, 26.1, 34.6, 43.4, 53.5, 62.2, 69.5, 75.9, 81.7, 87.2], "energy_meV_per_formula_unit": [0.0, 8.7, 30.0, 56.1, 79.7, 95.2, 100.2, 96.0, 88.8, 78.7, 65.1, 52.7, 47.3], "largest_force_left_eV_per_A": 0.04}}, "top": {"r²SCAN+rVV10": {"a_b_c_A": [5.209, 5.08, 5.087], "volume_per_cation_site_A3": 33.64, "by_element": {"Sr": {"coordination": 6.8, "bond_A": 2.408, "bader_charge_e": 1.58}, "Hf": {"coordination": 6.3, "bond_A": 2.126, "bader_charge_e": 2.73}, "O": {"coordination": 3.2, "bond_A": 2.13, "bader_charge_e": -1.37}}, "mean_anion_shifts_from_fluorite_A": {"tetragonal_along_a": 0.273, "polar_along_c": 0.027, "antipolar_along_c": 0.031}}, "gap_eV": {"r²SCAN+rVV10": 3.95, "HSE06": 5.07}}}, "with the layers changing roles": {"motion": "The spacer layers turn polar as the polar ones turn into spacers. Halfway is the Pbcn structure, or the tetragonal one where the antipolar shift vanishes.", "barrier_meV_per_formula_unit": {"r²SCAN+rVV10": 100.3, "r²SCAN": 96.8, "HSE06": 89.8}, "polarisation_uC_per_cm2": {"r²SCAN+rVV10": 44.1, "r²SCAN": 42.4, "PBEsol": 44.4, "LDA": 46.7}, "steepest_slope_as_a_field_there_and_back_MV_per_cm": {"r²SCAN+rVV10": [17.1, 12.6], "r²SCAN": [16.2, 11.6], "PBEsol": [15.5, 11.1], "LDA": [16.6, 10.6]}, "reversed_state's_energy_meV_per_formula_unit": {"r²SCAN+rVV10": 47.5, "r²SCAN": 43.8, "PBEsol": 43.6, "LDA": 48.1}, "antipolar_shift_near_halfway_A": {"r²SCAN+rVV10": 0.09, "r²SCAN": 0.11, "PBEsol": 0.08, "LDA": 0.07}, "r²SCAN+rVV10": {"anions'_mean_travel_against_the_cations_A": 0.491, "effective_charge_of_an_anion_over_that_travel_e": -1.94, "images": {"charge_switched_uC_per_cm2": [0.0, 0.3, -0.4, 1.9, 4.3, 8.0, 14.5, 29.0, 47.1, 65.6, 74.3, 82.0, 88.1], "energy_meV_per_formula_unit": [0.0, 0.1, 0.1, 1.3, 5.3, 15.0, 36.9, 83.0, 100.2, 92.6, 77.7, 57.9, 47.5], "largest_force_left_eV_per_A": 0.06}}, "top": {"r²SCAN+rVV10": {"a_b_c_A": [5.221, 5.081, 5.094], "volume_per_cation_site_A3": 33.79, "by_element": {"Sr": {"coordination": 7.0, "bond_A": 2.41, "bader_charge_e": 1.59}, "Hf": {"coordination": 6.2, "bond_A": 2.121, "bader_charge_e": 2.73}, "O": {"coordination": 3.2, "bond_A": 2.128, "bader_charge_e": -1.37}}, "mean_anion_shifts_from_fluorite_A": {"tetragonal_along_a": 0.275, "polar_along_c": 0.009, "antipolar_along_c": 0.089}}, "gap_eV": {"r²SCAN+rVV10": 3.94, "HSE06": 5.05}}}, "across the cation planes": {"motion": "The threefold oxygens go on through a plane of cations, by the Pbcm structure. That moves charge the opposite way to the other two routes.", "barrier_meV_per_formula_unit": {"r²SCAN+rVV10": 200.7, "r²SCAN": 209.5, "PBEsol": 199.7, "LDA": 175.9, "HSE06": 226.3}, "polarisation_uC_per_cm2": {"r²SCAN+rVV10": 64.9, "r²SCAN": 66.1, "PBEsol": 64.7, "LDA": 64.2}, "steepest_slope_as_a_field_there_and_back_MV_per_cm": {"r²SCAN+rVV10": [21.3, 21.3], "r²SCAN": [21.6], "PBEsol": [21.4, 21.4], "LDA": [25.2, 25.3]}, "reversed_state's_energy_meV_per_formula_unit": {"r²SCAN+rVV10": -0.1, "r²SCAN": -0.1, "PBEsol": -0.1, "LDA": -0.2}, "r²SCAN+rVV10": {"anions'_mean_travel_against_the_cations_A": 0.687, "effective_charge_of_an_anion_over_that_travel_e": -2.05, "images": {"charge_switched_uC_per_cm2": [0.0, 8.1, 19.2, 33.9, 49.4, 64.9, 80.4, 96.0, 110.6, 121.7, 129.9], "energy_meV_per_formula_unit": [0.0, 13.1, 54.9, 120.5, 178.5, 200.7, 178.3, 120.3, 54.7, 12.9, -0.1], "largest_force_left_eV_per_A": 0.04}}, "top": {"r²SCAN+rVV10": {"a_b_c_A": [5.289, 4.96, 5.047], "volume_per_cation_site_A3": 33.1, "by_element": {"Sr": {"coordination": 6.2, "bond_A": 2.434, "bader_charge_e": 1.58}, "Hf": {"coordination": 5.8, "bond_A": 2.097, "bader_charge_e": 2.7}, "O": {"coordination": 2.9, "bond_A": 2.089, "bader_charge_e": -1.36}}, "mean_anion_shifts_from_fluorite_A": {"tetragonal_along_a": 0.353, "polar_along_c": 0.61, "antipolar_along_c": 0.61}}, "gap_eV": {"r²SCAN+rVV10": 3.14, "HSE06": 4.19}}}}, "easiest_uniform_route": {"r²SCAN+rVV10": "by the tetragonal structure or with the layers changing roles (within 2 meV)", "r²SCAN": "with the layers changing roles", "LDA": "with the layers changing roles or by the tetragonal structure (within 2 meV)", "HSE06": "with the layers changing roles"}, "lowest_free_path_found": {"search": "PET-MAD relaxed 14 paths, towards 3 reversed states. The one that was kept, by its r²SCAN+rVV10 top, began as the route by the tetragonal structure, taken as a moving front. It has 3 high summits in PET-MAD, of which r²SCAN+rVV10 refined 3.", "barrier_meV_per_formula_unit": {"r²SCAN+rVV10": 48.0, "r²SCAN": 46.1, "PBEsol": 41.0, "HSE06": 40.4}, "r²SCAN+rVV10": {"barrier_eV_per_cell": 1.54, "barrier_over_the_lowest_uniform_one": 0.48, "rows_of_oxygen_at_the_top": {"under a fifth of the way": 0, "on their way": 1, "over four fifths of the way": 7}}, "top": {"r²SCAN+rVV10": {"a_b_c_A": [5.229, 5.071, 5.095], "volume_per_cation_site_A3": 33.78, "by_element": {"Sr": {"coordination": 6.4, "bond_A": 2.392, "bader_charge_e": 1.59}, "Hf": {"coordination": 6.5, "bond_A": 2.126, "bader_charge_e": 2.72}, "O": {"coordination": 3.3, "bond_A": 2.132, "bader_charge_e": -1.37}}, "mean_anion_shifts_from_fluorite_A": {"tetragonal_along_a": 0.313, "polar_along_c": -0.204, "antipolar_along_c": -0.198}}, "gap_eV": {"r²SCAN+rVV10": 4.11, "HSE06": 5.25}}}, "changes": {"from": "HfO2 with Sr on 6.25% of the cation sites and compensating vacancies on 3.12% of the O sites, stress-free", "the barrier to uniform reversal by the tetragonal structure, in meV per formula unit": {"r²SCAN+rVV10": 27.7, "PBEsol": 27.6, "HSE06": 29.6, "methods_agree_on_the_sign": "yes among these, but there is no value in r²SCAN and LDA", "note": "The other case's record lists a doubt on this."}, "the barrier to uniform reversal with the layers changing roles, in meV per formula unit": {"r²SCAN+rVV10": 30.4, "r²SCAN": 31.2, "HSE06": 29.3, "methods_agree_on_the_sign": "yes", "note": "The other case's record lists a doubt on this."}, "the barrier to uniform reversal across the cation planes, in meV per formula unit": {"r²SCAN+rVV10": 57.4, "r²SCAN": 57.2, "PBEsol": 56.7, "LDA": 33.9, "HSE06": 61.0, "methods_agree_on_the_sign": "yes"}, "the barrier on the lowest free path found, in meV per formula unit": {"methods_agree_on_the_sign": "yes among these, but there is no value in LDA", "note": "The two paths lead to different reversed states, by different routes, which the methods can rank differently."}, "the polarisation that reverses by the tetragonal structure, in μC/cm²": {"r²SCAN+rVV10": 2.6, "r²SCAN": 2.7, "PBEsol": 2.7, "methods_agree_on_the_sign": "yes among these, but there is no value in LDA", "note": "The other case's record lists a doubt on this."}, "the polarisation that reverses across the cation planes, in μC/cm²": {"r²SCAN+rVV10": 1.9, "r²SCAN": 1.7, "PBEsol": 1.4, "LDA": 1.2, "methods_agree_on_the_sign": "yes"}}, "r²SCAN+rVV10_structure_at_the_top_by_the_tetragonal_structure": {"cell_A": [[10.417, 0.0, 0.0], [0.0, 10.159, 0.0], [0.0, 0.0, 10.173]], "fractional_positions": {"Sr": "0.9975 0.9963 0.0136; 0.9975 0.9963 0.5136", "Hf": "0.9985 0.2495 0.2644; 0.9985 0.2495 0.7644; 0.0043 0.5000 0.0126; 0.0043 0.5000 0.5126; 0.0101 0.7328 0.2537; 0.0101 0.7328 0.7537; 0.2468 0.0071 0.2651; 0.2468 0.0071 0.7651; 0.2445 0.2473 0.0132; 0.2445 0.2473 0.5132; 0.2544 0.5012 0.2717; 0.2544 0.5012 0.7717; 0.2604 0.7521 0.0237; 0.2604 0.7521 0.5237; 0.5004 0.0108 0.0197; 0.5004 0.0108 0.5197; 0.4926 0.2525 0.2639; 0.4926 0.2525 0.7639; 0.5022 0.5024 0.0135; 0.5022 0.5024 0.5135; 0.5017 0.7473 0.2604; 0.5017 0.7473 0.7604; 0.7484 0.0205 0.2541; 0.7484 0.0205 0.7541; 0.7476 0.2554 0.0168; 0.7476 0.2554 0.5168; 0.7566 0.5085 0.2746; 0.7566 0.5085 0.7746; 0.7485 0.7486 0.0335; 0.7485 0.7486 0.5335", "O": "0.1452 0.1330 0.1440; 0.1114 0.1436 0.3826; 0.1452 0.1330 0.6440; 0.1114 0.1436 0.8826; 0.0890 0.3767 0.1376; 0.1481 0.3870 0.3932; 0.0890 0.3767 0.6376; 0.1481 0.3870 0.8932; 0.1459 0.6248 0.1427; 0.1052 0.6331 0.3952; 0.1459 0.6248 0.6427; 0.1052 0.6331 0.8952; 0.1124 0.8745 0.1790; 0.1770 0.8868 0.4162; 0.1124 0.8745 0.6790; 0.1770 0.8868 0.9162; 0.3899 0.1285 0.1378; 0.3546 0.1260 0.3908; 0.3899 0.1285 0.6378; 0.3546 0.1260 0.8908; 0.3390 0.3748 0.1442; 0.3977 0.3787 0.3918; 0.3390 0.3748 0.6442; 0.3977 0.3787 0.8918; 0.3969 0.6229 0.1454; 0.3542 0.6270 0.3951; 0.3969 0.6229 0.6454; 0.3542 0.6270 0.8951; 0.3577 0.8778 0.1453; 0.4330 0.8727 0.3952; 0.3577 0.8778 0.6453; 0.4330 0.8727 0.8952; 0.6341 0.1309 0.1340; 0.5986 0.1272 0.3844; 0.6341 0.1309 0.6340; 0.5986 0.1272 0.8844; 0.5879 0.3733 0.1374; 0.6471 0.3862 0.3905; 0.5879 0.3733 0.6374; 0.6471 0.3862 0.8905; 0.6431 0.6228 0.1483; 0.6051 0.6391 0.3991; 0.6431 0.6228 0.6483; 0.6051 0.6391 0.8991; 0.6038 0.8775 0.1430; 0.7204 0.8935 0.4040; 0.6038 0.8775 0.6430; 0.7204 0.8935 0.9040; 0.8773 0.1437 0.1409; 0.8473 0.1418 0.3801; 0.8773 0.1437 0.6409; 0.8473 0.1418 0.8801; 0.8353 0.3907 0.1335; 0.8987 0.3914 0.3832; 0.8353 0.3907 0.6335; 0.8987 0.3914 0.8832; 0.8965 0.6233 0.1384; 0.8576 0.6529 0.3897; 0.8965 0.6233 0.6384; 0.8576 0.6529 0.8897; 0.8542 0.8684 0.1574; 0.8542 0.8684 0.6574"}}, "notes_on_the_results": {"doubts": ["In LDA no saddle was found near the free path's top, so it has no value there."]}, "run_times": ["tighter r²SCAN+rVV10 relaxations of the phases in our DFT code, 5 runs (94 atoms): 74 to 215 s each on 8 vCPUs (AMD EPYC, Intel Xeon).", "one route's r²SCAN+rVV10 relaxations and elastic bands in our DFT code, with starts and steps from PET-MAD, 3 runs (94 atoms): 606 to 1,682 s each on 8 vCPUs (AMD EPYC, Intel Xeon).", "a search for paths with PET-MAD, and its r²SCAN+rVV10 saddles in our DFT code, 2 runs (94 atoms): 2,102 to 2,904 s each on 16 vCPUs (AMD EPYC).", "r²SCAN+rVV10 single points in our DFT code, with a search for lower electronic states and Bader charges (94 atoms): 3,235 s on 8 vCPUs (Intel Xeon).", "the phases, bands and saddle relaxed again in r²SCAN, in our DFT code, with steps from PET-MAD (94 atoms): 3,438 s on 8 vCPUs (Intel Xeon).", "tighter r²SCAN relaxations of the phases in our DFT code (94 atoms): 538 s on 8 vCPUs (Intel Xeon).", "r²SCAN single points in our DFT code, with a search for lower electronic states (94 atoms): 1,539 s on 8 vCPUs (Intel Xeon).", "the phases, bands and saddle relaxed again in PBEsol, in our DFT code, with steps from PET-MAD (94 atoms): 4,122 s on 8 vCPUs (Intel Xeon).", "tighter PBEsol relaxations of the phases in our DFT code (94 atoms): 234 s on 8 vCPUs (AMD EPYC).", "PBEsol single points in our DFT code, with a search for lower electronic states (94 atoms): 465 s on 8 vCPUs (Intel Xeon).", "the phases, bands and saddle relaxed again in LDA, in our DFT code, with steps from PET-MAD (94 atoms): 4,457 s on 8 vCPUs (Intel Xeon).", "tighter LDA relaxations of the phases in our DFT code (94 atoms): 569 s on 8 vCPUs (Intel Xeon).", "LDA single points in our DFT code, with a search for lower electronic states (94 atoms): 226 s on 8 vCPUs (AMD EPYC 9755).", "HSE06 single points in our DFT code, with a search for lower electronic states (94 atoms): 4,012 s on 16 vCPUs (Intel Xeon).", "r²SCAN+rVV10 single points in our DFT code, with a search for lower electronic states and Berry phases (94 atoms): 3,313 s on 8 vCPUs (Intel Xeon).", "r²SCAN single points in our DFT code, with a search for lower electronic states and Berry phases (94 atoms): 5,035 s on 8 vCPUs (Intel Xeon).", "PBEsol single points in our DFT code, with a search for lower electronic states and Berry phases (94 atoms): 1,179 s on 8 vCPUs (Intel Xeon).", "LDA single points in our DFT code, with a search for lower electronic states and Berry phases (94 atoms): 2,540 s on 8 vCPUs (Intel Xeon).", "HSE06 single points in our DFT code, with a search for lower electronic states (94 atoms): 14 s on one H100."]}